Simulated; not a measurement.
{"formula": "BaSi", "space_group": "Pnma", "property": "optical response and colour of a metal", "method": {"name": "r²SCAN", "program": "dft", "known_error": "In our tests on 21 metals, its reflectance near 633 nm missed the measured one by 4 percentage points in the median, but by 19 to 28 in copper, TiN and AuAl₂, and in an earlier test by 38 in VN."}, "notes": ["The spectrum is that of independent particles, without local fields or spin–orbit coupling. The free electrons' damping isn't calculated, but taken as 0.1 eV. The transitions between bands are smeared by 0.1 eV, and their lifetimes, which would smooth peaks and dips, are left out.", "A reflectance is a flat surface's at normal incidence, and the colour is that of its mirror reflection in daylight. They and ε are means over polarisations. The film is free-standing and has that mean ε, and the sunlight is AM1.5G. The sphere is far smaller than the wavelength, and a value for a range is a mean over photon energy. The dip is the lowest clear local minimum from 390 to 750 nm, and its place is only rough.", "The lowest plasmon is taken as the first energy at which ε₁ rises through zero with an ε₂ under 2, or under 5 if that zero is sharp. The strongest peak of energy loss can lie far higher. Over 8 eV ε₁ often grazes zero, so the plasmon can be many eV wide, and another zero could have counted. Its energy hasn't been tested against measurement."], "structure": {"cell": {"a": 9.401, "b": 4.135, "c": 6.438}, "sites": [["Ba", "4c", 0.1806, 0.25, 0.1008], ["Si", "4c", 0.0251, 0.25, 0.6017]], "relaxed_in": "r²SCAN", "starting_structure": "a calculated one from the Alexandria database"}, "values": {"unscreened_plasma_energy_of_free_electrons_eV": 1.55, "least_unscreened_plasma_energy_over_polarisations_eV": 1.13, "polarisation_of_plasmon_and_onset": "along b", "lowest_plasmon_eV": 10.52, "interband_onset_eV": null, "reflectance_percent": {"450 nm": 45, "550 nm": 37, "633 nm": 37, "650 nm": 38}, "permittivity_at_633_nm": {"ε1": 6.3, "ε2": 10}, "dip_in_reflectance": {"wavelength_nm": 600, "reflectance_percent": 35}, "interband_ε2": {"0.5 eV": 8.6, "0.75 eV": 13, "1 eV": 15, "1.25 eV": 11, "1.5 eV": 12, "2 eV": 9.4, "3 eV": 14, "5 eV": 6.5}, "colour_CIELAB": {"L*": 68, "a*": 0, "b*": -7, "C*": 7}, "sunlight_absorbed_by_an_opaque_piece_percent": 59, "daylight_through_a_10_nm_film_percent": 37, "width_of_hyperbolic_range_eV": 0.0, "absorption_of_a_small_sphere_in_water_um2_per_um3": {"400 to 700 nm": 12, "700 to 1350 nm": 4.8}, "mean_interband_ε2_from_800_to_2500_nm": 12}, "ground_state": {"method": "r²SCAN", "program": "dft", "energy_above_hull_meV_per_atom": 11, "magnetic_order": "none"}, "notes_on_the_results": {"notes": ["The free electrons' plasma energy is 1.55 eV (1.3 along a, 2.1 along b and 1.1 along c). The plasmon is given for light polarised along b, where the crystal conducts best. That polarisation's ε₁ first rises through zero at 0.35 eV, but with an ε₂ of 13 that is too damped to count as a plasmon. The lowest zero that is sharp, or has little loss, is the plasmon at 10.52 eV.", "Up to 8 eV, the mean ε₂ of the transitions between bands has local peaks of 15 at 1.0 eV, 15 at 1.7 eV and 15 at 2.7 eV. For light polarised along b, the ε₂ of the transitions between bands is already over 1 at 0.3 eV, the lowest energy that is looked at, so no onset is given. A clear window, in which it stays under 1 just above the plasmon, is looked for only where the plasmon lies under 5 eV.", "At 633 nm, depending on the polarisation, it reflects 36% along a, 41% along b and 33% along c, a contrast of 8 points.", "Between 0.5 and 5 eV, a small sphere of it in water absorbs with its most prominent peak at 1.96 eV, where its cross-section for each volume is 10 μm² per μm³ and ε is 5.2 + 10i for the polarisation that absorbs most. By 5 eV that cross-section has risen further, to 80. The sphere's plasmon needs ε₁ near −3.5 and a small ε₂.", "From 3.05 eV to 4.62 eV, ε₁ is negative for one polarisation and positive for another. But to count as hyperbolic it has to be larger in size than ε₂ in both, and no such range is 0.05 eV wide. Within that stretch it comes nearest at 3.57 eV, where ε is 3.3 + 11i along a, −3.9 + 13i along b and 2.5 + 11i along c.", "The remaining notes are on the crystal's structure and ground state.", "The crystal lies 11 meV per atom above another structure of this formula, a measured one (COD 2311051) in space group Cmcm."]}, "run_times": {"this_property": ["r²SCAN single point with independent-particle optics (8 atoms, 240 k-points, 120-point k-mesh for the optics, 117 bands, k·p interpolation between the k-points): 61 s on 4 vCPUs (AMD EPYC)."]}}